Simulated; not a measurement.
{"formula": "Cs5Au3F", "space_group": "I4/mcm", "property": "electric field gradients and quadrupole couplings", "method": {"name": "r²SCAN", "program": "dft", "known_error": "These runs use's own PAW data, which differ from the ground state's."}, "notes": ["The gradients are for atoms at rest. Vzz is the tensor's principal value of largest size. A coupling is the size of eQVzz/h, for the isotope's tabulated quadrupole moment Q (Stone, IAEA, INDC(NDS)-0833, 2021). A site's number counts its element's sites in the structure's order.", "Spin–orbit coupling is left out, which can move the gradients at and beside Au. In our tests it moved some heavy elements' by next to nothing, and Bi's in Bi₂Se₃ by over half."], "caution": "Some of these results are doubtful; see the notes after them.", "values": {"sites": {"Cs1": {"Vzz_1e21_V_per_m2": 5.78, "asymmetry": 0.0, "isotope": "133Cs", "quadrupole_coupling_size_MHz": 0.479, "highest_NQR_line_MHz": 0.103}, "Cs2": {"Vzz_1e21_V_per_m2": -10.1, "asymmetry": 0.1, "isotope": "133Cs", "quadrupole_coupling_size_MHz": 0.841, "highest_NQR_line_MHz": 0.18}, "Au1": {"Vzz_1e21_V_per_m2": -11.8, "asymmetry": 0.0, "Vzz_axis": "along c", "isotope": "197Au", "quadrupole_coupling_size_MHz": 156, "highest_NQR_line_MHz": 77.8}, "Au2": {"Vzz_1e21_V_per_m2": -16.9, "asymmetry": 0.0, "Vzz_axis": "at right angles to c (towards a neighbouring Au)", "isotope": "197Au", "quadrupole_coupling_size_MHz": 224, "highest_NQR_line_MHz": 112}, "F": {"Vzz_1e21_V_per_m2": -0.31, "asymmetry": 0.0}}}, "structure": {"cell": {"a": 9.215, "c": 17.484}, "sites": [["Cs", "4c", 0, 0, 0], ["Cs", "16l", 0.1657, 0.6657, 0.1487], ["Au", "4a", 0, 0, 0.25], ["Au", "8h", 0.389, 0.889, 0], ["F", "4b", 0, 0.5, 0.25]], "relaxed_in": "r²SCAN", "starting_structure": "a calculated one from the Alexandria database"}, "ground_state": {"method": "r²SCAN", "program": "dft", "energy_above_hull_meV_per_atom": 26, "magnetic_order": "none"}, "notes_on_the_results": {"notes": ["By Löwdin's projections in the DFT code, Au1's d orbitals hold 9.83 electrons, and dxy + dx²−y² − (dxz + dyz)/2 − dz² is 0.00, with z along the axis of Vzz; Au2's d orbitals hold 9.80 electrons, and dxy + dx²−y² − (dxz + dyz)/2 − dz² is 0.00, with z along the axis of Vzz. These counts move charge from anions to cations, so they compare only between sites with like neighbours, and to about 0.03 electron. A positive imbalance makes Vzz more positive, but uneven p orbitals, which aren't counted, often outweigh it.", "The gradient at Au1 and Au2 is less sure than the known error says. Those of linear gold(I) were 11 to 38% too small, and those of square-planar gold(III) up to 1.9 mm/s off, most of all where the measured one is near zero.", "At Cs1, Cs2 and F, a coarser mesh of k-points may change the gradient by up to a quarter, or by 0.04 × 10²¹ V/m² where it is small."]}, "run_times": {"this_property": ["r²SCAN single point with electric field gradients (18 atoms, 245 k-points): 37 s on 4 vCPUs (Intel Xeon).", "r²SCAN single point with electric field gradients on a coarser k-mesh as a check (18 atoms, 147 k-points): 93 s on 4 vCPUs (Intel Xeon).", "r²SCAN single point (18 atoms, 147 k-points): 21 s on 16 vCPUs (Intel Xeon).", "Together these used 14 vCPU-minutes."]}}